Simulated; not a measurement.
{"formula": "Np2O2Cl4F", "space_group": "C2/m", "property": "magnetic ground state among collinear orders", "method": {"name": "r²SCAN+U (U = 1 eV on Np)", "program": "dft", "known_error": "Our tests don't give its error for the magnetic order of a compound of Np or Pu, and it can choose the wrong order, or give one to a crystal that really has none."}, "notes": ["The moments are spins alone, and a site's is that within a sphere whose radius is about 0.4 of its atom's shortest bond.", "A label such as Np2 counts that element's sites, in the structure's order.", "The values with spin–orbit coupling rest on a further run, with no atom moved and the spins started along c. All the others leave it out. A small change in an actinide's spin doesn't show that the coupling matters little.", "The moments on neptunium are the spins alone, without the orbital moment, which opposes the spin and is usually as large or larger. The real moments on neptunium, and their order, may be quite different, or they may vanish.", "With a U, an order of the f orbitals can distort a crystal far more than it really does."], "caution": "Some of these results are doubtful; see the notes after them.", "structure": {"cell": {"a": 12.266, "b": 8.403, "c": 8.251, "beta": 96.73}, "sites": [["Np", "4i", 0.1852, 0, 0.2433], ["Np", "4i", 0.1868, 0, 0.7427], ["O", "4i", 0.1736, 0, 0.4698], ["O", "4i", 0.1972, 0, 0.0181], ["Cl", "8j", 0.1263, 0.3138, 0.1994], ["Cl", "8j", 0.1288, 0.3053, 0.6841], ["F", "4i", 0.0107, 0, 0.7757]], "relaxed_in": "r²SCAN+U (U = 1 eV on Np)", "starting_structure": "a calculated one, made by putting other elements into a structure from the Materials Project or the Crystallography Open Database and relaxing it with the learned potential PET-OMat"}, "values": {"magnetic_order": "ferromagnetic", "kind_of_order_is_decided_in_this_method": false, "net_moment_μB_per_formula_unit": 5.0, "magnetisation_T": 0.28, "site_moments_μB": {"Np2": 2.59, "Np1": 1.66, "O2": -0.1, "O1": -0.1}, "with_spin_orbit": {"sizes_of_spin_moments_μB": {"Np": {"from": 1.58, "to": 2.45}}, "net_spin_moment_μB_per_formula_unit": 4.79}, "without_it_on_the_same_k_points": {"sizes_of_spin_moments_μB": {"Np": {"from": 1.66, "to": 2.59}}, "net_spin_moment_μB_per_formula_unit": 5.0}, "list_of_orders_from_another_structure_or_filling": [{"order": "spins opposed in none of the Np–Np pairs at 4.13 Å, none at 4.48 Å and all at 4.58 Å", "energy_meV_per_magnetic_atom": -0.1}, {"order": "parallel spins", "energy_meV_per_magnetic_atom": 0}, {"order": "spins opposed in none of the Np–Np pairs at 4.13 Å, half at 4.48 Å and none at 4.58 Å", "energy_meV_per_magnetic_atom": 1.3}, {"order": "spins opposed in none of the Np–Np pairs at 4.13 Å, all at 4.48 Å and all at 4.58 Å", "energy_meV_per_magnetic_atom": 2.7}, {"order": "spins opposed in all of the Np–Np pairs at 4.13 Å, all at 4.48 Å and all at 4.58 Å", "energy_meV_per_magnetic_atom": 140}]}, "ground_state": {"method": "r²SCAN+U", "program": "dft", "energy_above_hull_meV_per_atom": 0}, "notes_on_the_results": {"notes": ["By their coarse meshes of k-points, the list's energies can be several meV off.", "The runs in the list of orders had another structure, spin state or filling of the orbitals than the ground state, so their energies don't measure the coupling of its spins.", "The crystal's relaxation began in space group Cmmm with 9 atoms in the primitive cell, and didn't keep that symmetry.", "The magnetic order is undecided, since the lowest states are too close to rank with confidence. One of them has opposed spins and no net moment, and the values are for another. The pairs that O or F bridges at over 140° are Np–O–Np at 4.13 Å (172°); and Np–F–Np at 4.58 Å (169°).", "This is the lowest state found from 27 collinear starts. The list's distances and energies, per Np, are from rougher runs with fewer k-points, on one structure from earlier in the search, far from the final one. With the two compared states relaxed and with the full k-points, the best other state (spins opposed in none of the pairs at 4.13 Å, all at 4.48 Å and all at 4.58 Å) lies 0.5 meV per Np higher. The gap depends on the order: in r²SCAN+U and on the same k-points, another state, with opposed spins and no net moment, has a gap that is 0.14 eV wider. The list leaves out further states, from +2.8 up.", "Parallel spins gain 250 meV per Np by a distortion that changes the crystal's symmetry, to which an opposed order led, and the comparison allows for that. Much of that gain may come from another filling of the f orbitals, and not from the atoms' moves.", "The electrons with a U may settle in several states, and this is the lowest that a search found in this cell. The orbitals with a U have less symmetry than the starting structure, and the atoms were free to follow."]}}